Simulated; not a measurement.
{"formula": "Zr2ON2", "space_group": "P1", "property": "spin–orbit splittings at the band edges", "method": {"name": "r²SCAN with spin–orbit coupling", "program": "dft", "known_error": "In our tests on 11 semiconductors with no atom heavier than tellurium, r²SCAN's split-off energies were typically 5% under the measured ones (in Carrier and Wei, arXiv:cond-mat/0403409), while its gaps are usually too narrow, and its spin splittings have had only one test against measurement (Sakano et al., arXiv:1205.3005)."}, "notes": ["The bands, and so the gap, were made self-consistent with spin–orbit coupling, with no atom moved.", "Coordinates of k are in the reciprocal axes of the conventional cell.", "The remaining notes are on the crystal's structure and ground state.", "The gap in r²SCAN is typically 20 to 30% too narrow, by our tests."], "values": {"r²SCAN_gap_without_the_coupling_eV": 2.06, "r²SCAN_gap_with_the_coupling_eV": 2.06, "valence_top_at": "zone-boundary point k = (0.5, 0.5, −0.5)", "conduction_bottom_at": "Γ", "valence_spin_splitting_meV": 0, "valence_spin_splitting_coefficient_α_eV_Å": "under 0.05", "conduction_spin_splitting_meV": 0, "conduction_spin_splitting_coefficient_α_eV_Å": "under 0.05"}, "structure": {"cell": {"a": 8.761, "b": 8.791, "c": 8.792, "alpha": 109.59, "beta": 109.48, "gamma": 109.22}, "sites": [["Zr", "1a", 0, 0, 0], ["Zr", "1a", 0.0064, 0.5044, 0.5027], ["Zr", "1a", 0.0368, 0.2854, 0.8138], ["Zr", "1a", 0.2151, 0.2425, 0.535], ["Zr", "1a", 0.2419, 0.0328, 0.7836], ["Zr", "1a", 0.2593, 0.5441, 0.2823], ["Zr", "1a", 0.2909, 0.8202, 0.0354], ["Zr", "1a", 0.4684, 0.7853, 0.7483], ["Zr", "1a", 0.4953, 0.5599, 0.0691], ["Zr", "1a", 0.5051, 0.0651, 0.5665], ["Zr", "1a", 0.5304, 0.2753, 0.3072], ["Zr", "1a", 0.7154, 0.7514, 0.5435], ["Zr", "1a", 0.7502, 0.5302, 0.7932], ["Zr", "1a", 0.7606, 0.0516, 0.2936], ["Zr", "1a", 0.7913, 0.3319, 0.0431], ["Zr", "1a", 0.9702, 0.7902, 0.256], ["O", "1a", 0.0163, 0.2624, 0.0598], ["O", "1a", 0.0237, 0.7594, 0.0213], ["O", "1a", 0.2686, 0.4997, 0.5251], ["O", "1a", 0.4834, 0.3163, 0.5491], ["O", "1a", 0.5272, 0.7966, 0.0163], ["O", "1a", 0.5295, 0.0645, 0.8353], ["O", "1a", 0.7661, 0.8088, 0.3312], ["O", "1a", 0.7989, 0.5439, 0.5606], ["N", "1a", 0.027, 0.5778, 0.2982], ["N", "1a", 0.2115, 0.7601, 0.7532], ["N", "1a", 0.2248, 0.9924, 0.5147], ["N", "1a", 0.239, 0.5702, 0.0483], ["N", "1a", 0.28, 0.0764, 0.0576], ["N", "1a", 0.3011, 0.307, 0.821], ["N", "1a", 0.4841, 0.4934, 0.276], ["N", "1a", 0.4897, 0.8053, 0.5173], ["N", "1a", 0.5153, 0.0235, 0.3209], ["N", "1a", 0.7125, 0.5295, 0.0155], ["N", "1a", 0.7174, 0.7687, 0.7971], ["N", "1a", 0.7352, 0.2592, 0.2359], ["N", "1a", 0.7827, 0.2953, 0.7754], ["N", "1a", 0.9771, 0.0006, 0.7359], ["N", "1a", 0.9836, 0.2763, 0.5563], ["N", "1a", 0.9903, 0.0437, 0.25]], "relaxed_in": "r²SCAN", "starting_structure": "a calculated one from the Materials Project"}, "ground_state": {"method": "r²SCAN", "program": "dft", "energy_above_hull_meV_per_atom": 0, "magnetic_order": "none"}, "notes_on_the_results": {"notes": ["Without the coupling, neither edge is a threefold level that lies clear of the other bands, so no split-off energy is given.", "Spins at the valence edge: the band's two branches lie within 1 meV of each other. Near the zone-boundary point k = (0.5, 0.5, −0.5) they have no splitting that is linear in k, or one with a coefficient under 0.05 eV Å. The fit gives about 0.046, which is too small to be resolved here.", "Spins at the conduction edge: the band's two branches lie within 1 meV of each other. Near Γ they have no splitting that is linear in k, or one with a coefficient under 0.05 eV Å. The fit gives about 0.012, which is too small to be resolved here."]}, "run_times": {"this_property": ["r²SCAN+SOC single point with band energies (40 atoms, 3×3×3 k-mesh, with a search for the band edges over many further k-points): 4.6 min on 16 vCPUs (AMD EPYC)."]}}